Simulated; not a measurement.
{"formula": "Ti4AuIn", "space_group": "Cmmm", "property": "electric field gradients and quadrupole couplings", "method": {"name": "r²SCAN", "program": "dft", "known_error": "These runs use's own PAW data, which differ from the ground state's."}, "notes": ["The gradients are for atoms at rest. Vzz is the tensor's principal value of largest size. A coupling is the size of eQVzz/h, for the isotope's tabulated quadrupole moment Q (Stone, IAEA, INDC(NDS)-0833, 2021). A site's number counts its element's sites in the structure's order.", "Spin–orbit coupling is left out, which can move the gradients at and beside Au and In. In our tests it moved some heavy elements' by next to nothing, and Bi's in Bi₂Se₃ by over half."], "caution": "Some of these results are doubtful; see the notes after them.", "structure": {"cell": {"a": 4.011, "b": 13.15, "c": 4.002}, "sites": [["Ti", "4i", 0, 0.3259, 0], ["Ti", "4j", 0, 0.1737, 0.5], ["Au", "2a", 0, 0, 0], ["In", "2c", 0.5, 0, 0.5]], "relaxed_in": "r²SCAN", "starting_structure": "a calculated one from the Alexandria database"}, "values": {"sites": {"Ti1": {"Vzz_1e21_V_per_m2": -1.49, "asymmetry": 0.58, "isotope": "49Ti", "quadrupole_coupling_size_MHz": 8.91, "highest_NQR_line_MHz": 1.84}, "Ti2": {"Vzz_1e21_V_per_m2": -1.39, "asymmetry": 0.65, "isotope": "49Ti", "quadrupole_coupling_size_MHz": 8.31, "highest_NQR_line_MHz": 1.7}, "Au": {"Vzz_1e21_V_per_m2": -30.3, "asymmetry": 0.0, "Vzz_axis": "along b", "isotope": "197Au", "quadrupole_coupling_size_MHz": 401, "highest_NQR_line_MHz": 201}, "In": {"Vzz_1e21_V_per_m2": -14.0, "asymmetry": 0.03, "isotope": "115In", "quadrupole_coupling_size_MHz": 261, "highest_NQR_line_MHz": 43.5}}}, "ground_state": {"method": "r²SCAN", "program": "dft", "energy_above_hull_meV_per_atom": 56, "magnetic_order": "none"}, "notes_on_the_results": {"notes": ["By Löwdin's projections in the DFT code, Au's d orbitals hold 9.58 electrons, and dxy + dx²−y² − (dxz + dyz)/2 − dz² is −0.03, with z along the axis of Vzz. These counts move charge from anions to cations, so they compare only between sites with like neighbours, and to about 0.03 electron. A positive imbalance makes Vzz more positive, but uneven p orbitals, which aren't counted, often outweigh it.", "The gradient at Au is less sure than the known error says. Those of linear gold(I) were 11 to 38% too small, and those of square-planar gold(III) up to 1.9 mm/s off, most of all where the measured one is near zero.", "At Ti1, Ti2 and In, a coarser mesh of k-points may change the gradient by up to a quarter, or by 0.04 × 10²¹ V/m² where it is small."]}, "run_times": {"this_property": ["r²SCAN single point with electric field gradients (6 atoms, 3,822 k-points): 51 s on 4 vCPUs (Intel Xeon).", "r²SCAN single point with electric field gradients on a coarser k-mesh as a check (6 atoms, 1,728 k-points): 47 s on 4 vCPUs (Intel Xeon).", "r²SCAN single point (6 atoms, 864 k-points): 20 s on 4 vCPUs (AMD EPYC).", "Together these used 7.9 vCPU-minutes."]}}